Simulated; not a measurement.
{"formula": "CdFeSn(PO4)3", "space_group": "R3c", "property": "Bader charges", "method": {"name": "r²SCAN+U (U = 2.5 eV on Fe), with Bader's analysis of the density", "program": "our DFT code", "known_error": "In our tests on over 100 crystals, our DFT code's and VASP's mean charges of an element differed by 0.01 e in the median, and by about 0.3 e at most, in perchlorates, where our DFT code's match a calculation with all the electrons."}, "notes": ["A Bader charge is not an oxidation state: in a salt it's usually smaller, and in an alloy it also counts how the atoms share the space.", "Our own script averages the atoms' charges, and gives any maximum of the density on a bond between two like atoms of a non-metal or metalloid to those atoms.", "The values leave out spin–orbit coupling.", "The remaining notes are on the crystal's structure and ground state.", "In our tests on oxides, the gap in r²SCAN with a U missed measured ones by 0.5 eV on average, and was about as often too wide as too narrow.", "r²SCAN+U can choose the wrong magnetic order, or give one to a crystal that really has none."], "values": {"mean_charges_e": {"Cd": 1.47, "Fe": 2.09, "Sn": 2.77, "P": 3.91, "O": -1.5}, "mean_basin_volumes_Å3": {"Cd": 16.4, "Fe": 7.5, "Sn": 9.5, "P": 2.8, "O": 15.7}}, "structure": {"cell": {"a": 8.645, "c": 21.684}, "sites": [["Cd", "6a", 0, 0, -0.0007], ["Fe", "6a", 0, 0, 0.1437], ["Sn", "6a", 0, 0, 0.3508], ["P", "18b", 0.0019, 0.2944, 0.2458], ["O", "18b", 0.0015, 0.1948, 0.1885], ["O", "18b", 0.0162, 0.1834, 0.9152], ["O", "18b", 0.1378, 0.4601, 0.9726], ["O", "18b", 0.1692, 0.4802, 0.2451]], "relaxed_in": "r²SCAN+U (U = 2.5 eV on Fe)", "starting_structure": "a calculated one from the Materials Project"}, "ground_state": {"method": "r²SCAN+U", "program": "our DFT code", "energy_above_hull_meV_per_atom": 0, "magnetic_order": "antiferromagnetic"}, "run_times": {"this_property": ["Our DFT code, r²SCAN+U single point with Bader charges (36 atoms, 108 k-points, spin-polarised): 1.8 min on 16 vCPUs (Intel Xeon)."]}}